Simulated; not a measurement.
{"formula": "Y2Rh3Ga9", "space_group": "Cmcm", "property": "orbital make-up of the electronic states", "method": {"name": "r²SCAN, with Löwdin's projections of the states", "program": "our DFT code", "known_error": "In our tests on 61 crystals, our DFT code and VASP agreed within 0.05 eV on a centre and 1 point on a share nine times in ten, but another choice of orbitals often changes a share by 10 to 60% of itself, and typically moves a centre by 0.1 eV, or by 0.3 for an early metal's d and 0.7 for a metal's p."}, "notes": ["Our DFT code projects the states on free atoms' orbitals, made orthogonal by Löwdin's method, and our own script averages over energy, so counts and shares are approximate.", "A shell's centre is the mean energy of the middle 80% of its filled states, over all its element's atoms, and its marks are the means around their 10% and 90% points. Its count includes its share of the bonds, so a formally empty shell has one too.", "Energies are from the Fermi level, and states are counted down to −12 eV, or −17 for Y 4d, Ga 4s and Ga 4p. A shell may have gaps between its marks, so its centre is a mean and needn't be a level. Weight in a distant band can pull a mark far out, and the centre too.", "Densities of states are of both spins, and are converged to about 5%, except beside narrow peaks and in dips. Those at the Fermi level are averaged over about 0.1 eV, so beside a steep edge they take in its tail.", "The rest of the states lies in shells that aren't named, such as most elements' outer s, or in no orbital, as between the atoms. Most metals' empty p shells aren't projected on, so their neighbours' counts and shares take in part of that weight.", "The d shell of Y is wide enough to take in part of the neighbours' states, so its weight in the filled states and at the Fermi level can be too high."], "structure": {"cell": {"a": 12.948, "b": 7.5, "c": 9.491}, "sites": [["Y", "8g", 0.1646, 0.1668, 0.25], ["Rh", "4a", 0, 0, 0], ["Rh", "8e", 0.3286, 0, 0], ["Ga", "4c", 0, 0.8719, 0.25], ["Ga", "8f", 0, 0.3352, 0.0657], ["Ga", "8g", 0.104, 0.5592, 0.25], ["Ga", "16h", 0.166, 0.1681, 0.5774]], "relaxed_in": "r²SCAN", "starting_structure": "a calculated one from the Materials Project"}, "values": {"filled_shells": {"Y 4d": {"electrons_per_atom": 2.3, "centre_eV": -2.62, "lower_mark_eV": -7.0, "upper_mark_eV": -0.4}, "Rh 4d": {"electrons_per_atom": 8.4, "centre_eV": -2.8, "lower_mark_eV": -4.9, "upper_mark_eV": -1.3}, "Ga 4s": {"electrons_per_atom": 1.0, "centre_eV": -6.73, "lower_mark_eV": -10.0, "upper_mark_eV": -2.5}, "Ga 4p": {"electrons_per_atom": 2.1, "centre_eV": -3.68, "lower_mark_eV": -8.4, "upper_mark_eV": -0.8}}, "states_at_the_fermi_level_per_eV_per_atom": 0.27, "mean_states_per_eV_per_atom_in_ranges_from_the_fermi_level": {"−1.5 to 0 eV": 0.47, "−0.3 to 0 eV": 0.34, "0 to 0.3 eV": 0.22, "0 to 1.5 eV": 0.24}, "shares_at_the_fermi_level_percent": {"Ga 4p": 41, "Rh 4d": 25, "Y 4d": 25, "Ga 4s": 6, "the rest": 4}, "states_at_the_fermi_level_per_eV_per_atom_of_its_element": {"Y 4d": 0.47, "Rh 4d": 0.31, "Ga 4s": 0.025, "Ga 4p": 0.17}}, "ground_state": {"method": "r²SCAN", "program": "our DFT code", "energy_above_hull_meV_per_atom": 0, "magnetic_order": "none"}, "notes_on_the_results": {"notes": ["Within 1.5 eV of the Fermi level the density of states, per eV and atom and averaged over about 0.1 eV, is highest (0.82) at +1.45 eV. Within 1.5 eV of the Fermi level it is lowest (0.066) at +0.85 eV."]}, "run_times": {"this_property": ["Our DFT code, r²SCAN single point with density of states (28 atoms, 144 k-points, 700-point k-mesh for the density of states): 3.2 min on 16 vCPUs (Intel Xeon)."]}}